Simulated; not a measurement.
{"formula": "Sc3Zr2Ag", "space_group": "P4/mmm", "property": "plasma frequency and Fermi velocity", "method": {"name": "r²SCAN", "program": "The DFT code and BoltzTraP2 26.3.1", "known_error": "In our tests on 28 metals, its plasma frequencies missed the measured ones by 13% in the median and were mostly too high, most of all in the magnets Fe and FeSn, at 1.7 and 2.6 times the measured."}, "notes": ["BoltzTraP2 interpolated the bands from 924 irreducible k-points. The sums over the Fermi surface are at 300 K, without spin–orbit coupling. The plasma frequency is Drude's, unscreened. All electrons are taken to have one mean free path λ, which isn't calculated. Correlations that make electrons heavier are left out."], "structure": {"cell": {"a": 3.238, "c": 12.881}, "sites": [["Sc", "1a", 0, 0, 0], ["Sc", "2g", 0, 0, 0.3512], ["Zr", "2h", 0.5, 0.5, 0.179], ["Ag", "1d", 0.5, 0.5, 0.5]], "relaxed_in": "r²SCAN", "starting_structure": "a calculated one from the Alexandria database"}, "values": {"plasma_frequency_eV": 3.28, "rms_fermi_velocity_1e5_m_per_s": 2.92, "resistivity_times_mean_free_path_1e-16_ohm_m2": 14.7, "lowest_plasma_frequency_eV": 2.65, "highest_plasma_frequency_eV": 3.55, "resistivity_times_mean_free_path_along_best_axis_1e-16_ohm_m2": 12.8, "resistivity_times_mean_free_path_along_worst_axis_1e-16_ohm_m2": 20.7}, "ground_state": {"method": "r²SCAN", "program": "dft", "energy_above_hull_meV_per_atom": 44, "magnetic_order": "none"}, "notes_on_the_results": {"notes": ["The plasma frequency is 3.55 eV in the ab plane and 2.65 along c, with a root mean square of 3.28. On their own k-mesh, these sums have 1.09 states per eV and atom at the Fermi level.", "The resistivity times λ is 12.8 × 10⁻¹⁶ Ω m² in the ab plane and 20.7 along c, with a harmonic mean of 14.7."]}, "run_times": {"this_property": ["r²SCAN single point with band energies, 2 runs (6 atoms, 324 k-points): 13 s (bands at 72 k-points) and 15 s (bands at 162 k-points) on 4 vCPUs (AMD EPYC).", "r²SCAN single point with band energies, 5 runs (6 atoms, 324 k-points): from 7 s (bands at 360 k-points) to 12 s (bands at 924 k-points) on 16 vCPUs (AMD EPYC), summing to 44 s.", "BoltzTraP2, band interpolation and Boltzmann transport, 4 runs (6 atoms, 7 bands): from 3 s (72 irreducible k-points) to 9 s (924 irreducible k-points) on 4 vCPUs (AMD EPYC), summing to 20 s.", "Together these used 15 vCPU-minutes."]}}